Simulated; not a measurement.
{"formula": "SrNpN3", "space_group": "C2/m", "property": "Bader charges", "method": {"name": "r²SCAN, with Bader's analysis of the density", "program": "our DFT code", "known_error": "In our tests on over 100 crystals, our DFT code's and VASP's mean charges of an element differed by 0.01 e in the median, and by about 0.3 e at most, in perchlorates, where our DFT code's match a calculation with all the electrons."}, "notes": ["A Bader charge is not an oxidation state: in a salt it's usually smaller, and in an alloy it also counts how the atoms share the space.", "Our own script averages the atoms' charges, and gives any maximum of the density on a bond between two like atoms of a non-metal or metalloid to those atoms.", "The values leave out spin–orbit coupling.", "The remaining notes are on the crystal's structure and ground state.", "The ground state's two gaps alone don't show whether spin–orbit coupling has inverted the bands.", "With spin–orbit coupling a gap in r²SCAN is usually too narrow, unless the bands are inverted, so it needn't be nearer the real one than the gap without."], "caution": "The crystal's structure or ground state is in some doubt; see the notes after the results.", "values": {"mean_charges_e": {"Sr": 1.58, "Np": 2.4, "N": -1.33}, "mean_basin_volumes_Å3": {"Sr": 17.0, "Np": 14.2, "N": 14.4}}, "structure": {"cell": {"a": 10.182, "b": 5.916, "c": 5.962, "beta": 124.17}, "sites": [["Sr", "4i", 0.2479, 0, 0.7425], ["Np", "2a", 0, 0, 0], ["Np", "2d", 0, 0.5, 0.5], ["N", "4i", 0.219, 0, 0.1649], ["N", "8j", 0.0292, 0.2645, 0.2956]], "relaxed_in": "r²SCAN", "starting_structure": "a calculated one from the Alexandria database"}, "ground_state": {"method": "r²SCAN", "program": "our DFT code", "energy_above_hull_meV_per_atom": 22, "magnetic_order": "none"}, "notes_on_the_results": {"notes": ["The remaining notes are on the crystal's structure and ground state.", "In r²SCAN, a gap as narrow as this crystal's is often half the real one, or less."]}, "run_times": {"this_property": ["Our DFT code, r²SCAN single point with Bader charges (10 atoms, 294 k-points): 49 s on 4 vCPUs (Intel Xeon)."]}}